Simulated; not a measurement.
{"formula": "BiAsTeSe2", "space_group": "R3m", "property": "refractive index and optical absorption", "method": {"name": "r²SCAN with spin–orbit coupling, by independent particles, with the shift that would give HSE06's gap without the coupling, and without excitons, local fields or phonons", "program": "dft"}, "notes": ["Optical spectrum by independent particles, in the DFT code with r²SCAN and spin–orbit coupling, on the structure that r²SCAN+rVV10 relaxed, without excitons, local fields or phonons. Each transition is smeared by 0.1 eV, which limits how well an onset is placed.", "The remaining notes are on the crystal's structure and ground state.", "The ground state's two gaps alone don't show whether spin–orbit coupling has inverted the bands.", "Without spin–orbit coupling, the gap in r²SCAN+rVV10 of a compound of Pb, Bi or Po can be far wider than the real one, as it is in PbTe and Bi₂Te₃.", "With spin–orbit coupling a gap in r²SCAN+rVV10 is usually too narrow, unless the bands are inverted, so it needn't be nearer the real one than the gap without."], "caution": "Some of these results are doubtful; see the notes after them.", "structure": {"cell": {"a": 4.049, "c": 29.335}, "sites": [["Bi", "3a", 0, 0, 0], ["As", "3a", 0, 0, 0.21], ["Te", "3a", 0, 0, 0.8235], ["Se", "3a", 0, 0, 0.3888], ["Se", "3a", 0, 0, 0.601]], "relaxed_in": "r²SCAN+rVV10", "starting_structure": "a calculated one, made by putting other elements into a structure from the Materials Project or the Crystallography Open Database and relaxing it with the learned potential PET-OMat"}, "values": {"refractive_index_at_589_nm": null, "onset_of_direct_absorption_at_1_per_μm_eV": null}, "ground_state": {"method": "r²SCAN+rVV10", "program": "dft", "energy_above_hull_meV_per_atom": 10, "magnetic_order": "none"}, "notes_on_the_results": {"notes": ["Since the unshifted direct gap with the coupling is so narrow, none of the figures in these notes is given as a value.", "Every transition is moved up by 0.19 eV, which without the coupling would make the least direct gap 0.69 eV, as in HSE06. The coupling narrows r²SCAN's least direct gap by 0.39 eV, to 0.10 eV, which the shift makes 0.30 eV. It narrows r²SCAN's band gap by 0.39 eV, and the same change turns the 0.69 eV in HSE06 into 0.29 eV.", "Averaged over polarisations, absorption reaches 1 per μm (10⁴ cm⁻¹) at 0.55 eV, which is 0.25 eV above the band gap of 0.29 eV, and 10 per μm at 1.16 eV. At 589 nm (2.10 eV) it is 77 per μm.", "Some polarisation reaches 1 per μm at 0.52 eV, and at 0.70 eV all of them do, a spread of 0.18 eV. By axis, it is first reached at 0.52 eV across c and 0.70 eV along c.", "Up to 7 eV, the mean ε₂ has a peak of 46 at 2.3 eV.", "With the ions held, the mean permittivity is 28.62 in the static limit, for a long-wave index of 5.35 and a birefringence of 0.623. At 589 nm the mean refractive index is 6.06 (5.92 across c and 6.49 along c), with a birefringence of 0.571. That photon's energy lies above the direct gap, so the index there is the real part of a complex one, and can change fast with the wavelength. The mean index doesn't rise from 656 nm to 486, where it is 6.46 and 4.48, so it has no Abbe number.", "Sunlight (AM1.5G) offers 69.0 mA/cm² above the band gap of 0.29 eV, of which a film 500 nm thick on a mirror, with no reflection at its front, absorbs 65.1. With only the radiative loss of a perfect absorber with that gap, the film's efficiency would be 4.5%.", "Without the coupling, by the same functional and shift, absorption would reach 1 per μm at 1.03 eV, which is 0.34 eV above its band gap of 0.69 eV; at 589 nm the absorption would be 69 per μm and the index 6.62; the film's efficiency would be 18.5%.", "Local fields would lower the index and the absorption most for light polarised perpendicular to its layers. The shift exceeds the unshifted direct gap with the coupling, so the strength of the absorption near the edge is uncertain. The coupling could be strong enough here to have inverted the bands, which this crystal's symmetry wouldn't show. If it has, this isn't an ordinary insulator's spectrum. With the coupling the unshifted direct gap is under 0.15 eV. In this sum one k-point at so narrow a gap stands for its whole cell of the mesh, or is missed, so the absorption near the edge and the permittivity can be out several times over."], "on_the_method": {"known_error": "Our tests don't cover a spectrum that fails its checks."}}, "run_times": {"this_property": ["r²SCAN single point, 2 runs (5 atoms): 9 s (100 k-points) and 13 s (338 k-points) on 4 vCPUs (AMD EPYC).", "r²SCAN single point with band energies, 2 runs (5 atoms, 200 k-points): 9 s (bands at 3 k-points) and 23 s (bands at 104 k-points) on 4 vCPUs (AMD EPYC).", "HSE06 single point with band energies (5 atoms, 121 k-points, bands at 4 k-points): 26 s on 16 vCPUs (AMD EPYC).", "r²SCAN+SOC single point with band energies (5 atoms, 121 k-points, with a search for the band edges over many further k-points): 19 s on 16 vCPUs (AMD EPYC).", "r²SCAN+SOC ground state and band symmetries (5 atoms, 6×6×6 k-mesh): 40 s on 16 vCPUs (Intel Xeon).", "r²SCAN+SOC single point with independent-particle optics (5 atoms, 256 k-points, 16,384-point k-mesh for the optics, 52 empty bands): 13 min on 32 vCPUs (AMD EPYC).", "r²SCAN single point with independent-particle optics (5 atoms, 256 k-points, 16,384-point k-mesh for the optics, 26 empty bands): 3.2 min on 16 vCPUs (AMD EPYC).", "r²SCAN single point with independent-particle optics (5 atoms, 338 k-points, 26 empty bands): 20 min on 4 vCPUs (AMD EPYC).", "Together these used 9.8 vCPU-hours."]}}